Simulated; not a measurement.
{"formula": "SrMgH4", "space_group": "Cmc2_1", "property": "piezoelectric response", "method": {"name": "r²SCAN, from the Berry phases and stresses of strained cells, the Born charges and the vibrations at Γ, at 0 K", "program": "dft", "known_error": "In our tests of r²SCAN on three crystals like wurtzite, d₃₃ was 2 to 20% from the measured one, and a soft crystal's coefficients, or those whose electrons' and atoms' parts largely cancel, can be much further off."}, "notes": ["The H nuclei's zero-point motion is left out, and can change the response greatly where a hydrogen bond is short or a group of atoms turns easily.", "The coefficients are the independent ones of one domain, in Voigt's notation, with x along a and y in the plane of a and b. e is for a held strain, and d for a free crystal. Both change sign in the inverted crystal.", "The remaining notes are on the crystal's structure and ground state.", "The gap in r²SCAN is typically 20 to 30% too narrow, by our tests."], "caution": "The crystal's structure or ground state is in some doubt; see the notes after the results.", "structure": {"cell": {"a": 3.956, "b": 13.513, "c": 5.562}, "sites": [["Sr", "4a", 0, 0.1515, 0], ["Mg", "4a", 0, 0.4153, 0.0444], ["H", "4a", 0, 0.0752, 0.5733], ["H", "4a", 0, 0.3, 0.2464], ["H", "4a", 0, 0.3338, 0.7682], ["H", "4a", 0, 0.4616, 0.3858]], "relaxed_in": "r²SCAN", "starting_structure": "a calculated one from the Materials Project"}, "values": {"largest_longitudinal_e_C_per_m2": 0.74, "largest_longitudinal_d_pC_per_N": 19.3, "largest_shear_d_pC_per_N": 22.0, "size_of_hydrostatic_d_pC_per_N": 6.8, "largest_longitudinal_g_mV_m_per_N": 178, "largest_thickness_coupling_k2_percent": 8.8, "largest_shear_thickness_coupling_k2_percent": 9.8, "largest_clamped_film_e31f_C_per_m2": 0.72, "largest_harvesting_figure_GPa": 5.1, "e_C_per_m2": {"e15": -0.08, "e24": 0.18, "e31": 0.24, "e32": -0.02, "e33": -0.74}, "d_pC_per_N": {"d15": -1.7, "d24": 7.7, "d31": 9.6, "d32": 2.9, "d33": -19.3}, "elastic_constants_GPa": {"C11": 98.6, "C12": 18.7, "C13": 39.4, "C22": 63.5, "C23": 20.0, "C33": 60.7, "C44": 23.8, "C55": 49.8, "C66": 32.3}}, "ground_state": {"method": "r²SCAN", "program": "dft", "energy_above_hull_meV_per_atom": 0, "magnetic_order": "none"}, "notes_on_the_results": {"notes": ["The longitudinal e is largest in size along c, at −0.74 C/m². Of that, −0.12 comes from the electrons with the atoms held, and −0.62 from the atoms' shifts.", "A plate's most nearly longitudinal thickness vibration has a coupling k² of up to 8.8%, with the plate's normal along c. Along it, the static permittivity with the cell held is 10.4, and the stiffness against stretching is 61 GPa. A shear thickness vibration's k² is up to 9.8%, with the normal along (x, y, z) = (0.54, 0.00, 0.84). Its motion is along (x, y, z) = (−0.69, 0.00, 0.72), with an e of 0.44 C/m² in size and a stiffness at zero field of 20.2 GPa. The static permittivity along that normal is 10.2.", "In a film that its substrate holds in the plane, the transverse coefficient e₃₁,f, which is the charge on its faces for a stretch in the plane, is up to 0.72 C/m² in size, with the film's normal along c. With that normal, e₃₁,f is +0.72 C/m² for a stretch along (x, y, z) = (1.00, 0.00, 0.00), against +0.22 for one across that. Of the +0.72, +0.10 comes from the electrons with the atoms held, and +0.62 from the atoms' shifts. The harvesting figure e₃₁,f²/ε is up to 5.1 GPa, with the normal along c, where the film's relative permittivity is 11.4.", "In size, the largest longitudinal d is 19.3 pC/N, along c. The largest voltage coefficient g of a plate with electrodes on its faces, which is d over the free crystal's permittivity, both along its normal, is 178 mV m/N, along c. The largest shear coefficient of any cut is 22.0 pC/N in size, with the field along (x, y, z) = (0.59, 0.00, 0.81), and the shear in a plane that contains the field. The hydrostatic coefficient, which is the polarisation that an equal pressure on all sides gives, is 6.8 pC/N in size. For a field along the polar axis, in whichever sense gives the larger result, the least of the three principal strain coefficients is −9.6 pC/N.", "The remaining notes are on the crystal's structure and ground state.", "Learned potentials relaxed some other structures of this formula and put them higher, and DFT didn't calculate them, so one may still be lower."]}, "run_times": {"this_property": ["r²SCAN DFPT Γ-point phonons, permittivity and Born charges with their ground state (12 atoms, 72 k-points, further k-points of its own for the field's response): 15 s on 16 vCPUs (AMD EPYC).", "r²SCAN single point with Berry-phase polarisation, 7 runs (12 atoms, 245 k-points): 12 to 18 s each on 4 vCPUs (AMD EPYC), summing to 1.9 min.", "Together these used 12 vCPU-minutes."]}}